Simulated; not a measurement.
{"formula": "TiFeCo2", "space_group": "P4/mmm", "property": "orbital make-up of the electronic states", "method": {"name": "r²SCAN, with Löwdin's projections of the states", "program": "our DFT code", "known_error": "In our tests on 61 crystals, our DFT code and VASP agreed within 0.05 eV on a centre and 1 point on a share nine times in ten, but another choice of orbitals often changes a share by 10 to 60% of itself, and typically moves a centre by 0.1 eV, or by 0.3 for an early metal's d and 0.7 for a metal's p."}, "notes": ["Our DFT code projects the states on free atoms' orbitals, made orthogonal by Löwdin's method, and our own script averages over energy, so counts and shares are approximate.", "A shell's centre is the mean energy of the middle 80% of its filled states, over all its element's atoms, and its marks are the means around their 10% and 90% points. Its count includes its share of the bonds, so a formally empty shell has one too.", "Energies are from the Fermi level, and states are counted down to −12 eV, or −17 for Ti 3d. A shell may have gaps between its marks, so its centre is a mean and needn't be a level. Weight in a distant band can pull a mark far out, and the centre too.", "Densities of states are of both spins, and are converged to about 5%, except beside narrow peaks and in dips. Those at the Fermi level are averaged over about 0.1 eV, so beside a steep edge they take in its tail.", "The rest of the states lies in shells that aren't named, such as most elements' outer s, or in no orbital, as between the atoms. Most metals' empty p shells aren't projected on, so their neighbours' counts and shares take in part of that weight.", "The remaining notes are on the crystal's structure and ground state.", "r²SCAN puts the magnetic metals Cr, Fe and Co too low in energy beside many of their compounds, so one that has been made can seem unstable, most of all where that element is among its competing phases.", "r²SCAN can give a metal moments that are too large, or that the real one lacks, and can choose the wrong order."], "values": {"filled_shells": {"Ti 3d": {"electrons_per_atom": 3.0, "centre_eV": -2.47, "lower_mark_eV": -4.5, "upper_mark_eV": -0.7}, "Fe 3d": {"electrons_per_atom": 6.6, "centre_eV": -3.66, "lower_mark_eV": -5.4, "upper_mark_eV": -1.8}, "Co 3d": {"electrons_per_atom": 7.8, "centre_eV": -2.81, "lower_mark_eV": -4.6, "upper_mark_eV": -1.5}}, "states_at_the_fermi_level_per_eV_per_atom": 0.34, "mean_states_per_eV_per_atom_in_ranges_from_the_fermi_level": {"−1.5 to 0 eV": 0.53, "−0.3 to 0 eV": 0.3, "0 to 0.3 eV": 0.47, "0 to 1.5 eV": 1.27}, "shares_at_the_fermi_level_percent": {"Ti 3d": 43, "Co 3d": 20, "Fe 3d": 14, "the rest": 24}, "states_at_the_fermi_level_per_eV_per_atom_of_its_element": {"Ti 3d": 0.59, "Fe 3d": 0.19, "Co 3d": 0.13}}, "structure": {"cell": {"a": 2.925, "c": 5.797}, "sites": [["Ti", "1a", 0, 0, 0], ["Fe", "1b", 0, 0, 0.5], ["Co", "2h", 0.5, 0.5, 0.2627]], "relaxed_in": "r²SCAN", "starting_structure": "a calculated one from the Alexandria database"}, "ground_state": {"method": "r²SCAN", "program": "our DFT code", "energy_above_hull_meV_per_atom": 13, "magnetic_order": "ferromagnetic"}, "notes_on_the_results": {"notes": ["Within 1.5 eV of the Fermi level the density of states, per eV and atom and averaged over about 0.1 eV, is highest (1.76) at +1.40 eV. Within 1.5 eV of the Fermi level it is lowest (0.26) at −0.50 eV.", "The remaining notes are on the crystal's structure and ground state.", "Another structure of this formula, one built by analogy with a form of TiMnCo₂, in space group Fm-3m, lies 6 meV per atom below the crystal."]}, "run_times": {"this_property": ["Our DFT code, r²SCAN single point with density of states (4 atoms, 864 k-points, 5,808-point k-mesh for the density of states, spin-polarised): 59 s on 4 vCPUs (AMD EPYC)."]}}